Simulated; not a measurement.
{"formula": "YSi3N5", "space_group": "P2_12_12_1", "property": "point defect", "of": {"defect": "Mg on Y's site"}, "method": {"name": "DD-RSH-CAM supercell at one k-point, with the atoms held where r²SCAN left them after a search in PBEsol, and corrected for its size", "program": "VASP 6.6.1, with our DFT code for the band gap and the permittivities, and pydefect 0.10.1 for the correction", "known_error": "Four deep acceptors' levels were 0.4 to 1.2 eV deeper than measured."}, "notes": ["Charges from +1 to −1 were calculated, in a supercell of 72 atoms whose images lie 9.1 Å apart. There, at one mean-value k-point, away from Γ, VASP relaxed ten defect structures with PBEsol, and then, with r²SCAN, the best at each charge that the defect held. A relaxation stops, often at its first step in the second functional, once it is predicted to gain under 4 meV more in the first or 8 meV in the second, and that gain is counted. One that runs out of steps may have up to 50 meV left. The size correction (after Kumagai and Oba) uses a static permittivity of 12.4 to 17.3 by axis.", "Only the nearest neighbours are listed, so longer bonds may be left out.", "The remaining notes are on the crystal's structure and ground state.", "The gap in r²SCAN is typically 20 to 30% too narrow, by our tests."], "structure": {"cell": {"a": 4.715, "b": 7.74, "c": 11.158}, "sites": [["Y", "4a", 0.0034, 0.0536, 0.3201], ["Si", "4a", 0.0039, 0.7914, 0.5824], ["Si", "4a", 0.0318, 0.6626, 0.8354], ["Si", "4a", 0.0412, 0.9634, 0.0399], ["N", "4a", 0.0782, 0.8431, 0.9163], ["N", "4a", 0.1812, 0.8819, 0.1693], ["N", "4a", 0.183, 0.7045, 0.6994], ["N", "4a", 0.2048, 0.4782, 0.9002], ["N", "4a", 0.2275, 0.1452, 0.9839]], "relaxed_in": "r²SCAN", "starting_structure": "a guess, made by putting other elements into another crystal's structure, and relaxing or resizing it with learned potentials"}, "values": {"host_band_gap_eV": 5.9, "stable_charges": [0, -1], "further_charges_may_be_stable": true, "transition_levels": [{"charges": "0/-1", "above_valence_band_eV": 1.6, "below_conduction_band_eV": 4.3}]}, "ground_state": {"method": "r²SCAN", "program": "our DFT code", "energy_above_hull_meV_per_atom": 31, "magnetic_order": "none"}, "notes_on_the_results": {"notes": ["VASP then ran DD-RSH-CAM on three of the defect's structures and on the perfect cell, with the atoms held. Those are the states that were stable in r²SCAN or might become so, and the hybrid hasn't tested any other charge. The valence-band top is the perfect cell's highest level, moved by r²SCAN's step from its k-point to the true top, and the gap of 5.9 eV is DD-RSH-CAM's by our DFT code. DD-RSH-CAM's share of exact exchange falls from 100% at short range to 21% at long range, which is the inverse of the crystal's electronic permittivity, and is half way between at 0.3 Å.", "As the Fermi level rises through the gap, the defect's charge goes from 0 to −1. (0/−1) lies 1.60 eV above the valence-band top and 4.30 eV below the conduction-band bottom. No positive state was found to be stable in the gap (but no starting structure put a second hole into the first one's distortion).", "Counting from the valence-band top, the study from r²SCAN's energies, in HSE06's gap of 5.1 eV, has (0/−1) at 1.27 eV. That puts (0/−1) 3.87 eV below HSE06's conduction-band bottom. That study's energy at a charge of 0 isn't plain r²SCAN's, whose self-interaction tends to spread a carrier. The trapped hole's energy is taken from its orbital, as calculated in the same structure without that carrier.", "At a charge of −1, it has 4 N at 2.04 to 2.32 Å, where Y had 6 N at 2.30 to 2.74 Å (of which 2 N are now 3.24 to 3.42 Å away), and lies 0.7 Å off the site. At a charge of 0, with one unpaired electron and 69% of the atoms' spin on one N, it has 4 N at 2.04 to 2.24 Å, where Y had 6 N at 2.30 to 2.74 Å (of which 2 N are now 3.45 Å away), and lies 0.7 Å off the site.", "With self-interaction taken out, the study in r²SCAN traps a hole 1.27 eV from the valence-band top, at a charge of 0. Methods can differ by half an eV or more on such a carrier, even on one structure."]}, "run_times": {"this_property": ["Our DFT code, r²SCAN DFPT permittivity and Born charges with their ground state (36 atoms, 30 k-points, further k-points of its own for the field's response): 28 s on 16 vCPUs (AMD EPYC).", "Our DFT code, RPA@r²SCAN dielectric matrix at one q-point with its ground state (36 atoms, 2 k-points, 1,699 empty bands, 150 eV screening cutoff): 54 s on 16 vCPUs (AMD EPYC).", "Our DFT code, DD-RSH-CAM single point (36 atoms, 18 k-points): 1.7 min on 16 vCPUs (AMD EPYC).", "Our DFT code, DD-RSH-CAM's screened stand-in single point with band energies (36 atoms, 18 k-points, bands at 6 k-points): 3.8 min on 16 vCPUs (AMD EPYC).", "Our DFT code, r²SCAN single point (36 atoms, 30 k-points): 22 s on 4 vCPUs (AMD EPYC).", "Our DFT code, HSE06 single point with band energies (36 atoms, 18 k-points, bands at 6 k-points): 3.4 min on 16 vCPUs (AMD EPYC).", "Our DFT code, r²SCAN single point with band energies (36 atoms, 72 k-points, bands at 4 k-points): 16 s on 16 vCPUs (AMD EPYC).", "Our DFT code, r²SCAN DFPT Γ-point phonons, permittivity and Born charges with their ground state (36 atoms, 30 k-points, further k-points of its own for the field's response): 2.4 min on 16 vCPUs (AMD EPYC).", "pydefect, finite-size charge corrections, 17 runs: 2 to 3 s each on 4 vCPUs, summing to 37 s.", "Its runs, timed or not, include those on the perfect crystal, and the semilocal search for the defect's structures."]}}